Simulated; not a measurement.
{"formula": "ScTa3Ru4", "space_group": "Pmmm", "property": "Mössbauer parameters", "of": {"nucleus": "99Ru"}, "method": {"name": "r²SCAN", "program": "dft", "known_error": "In our tests its isomer shifts missed 11 measured ones by 0.06 mm/s on average, of a range of 1.9."}, "notes": ["The parameters are for atoms at rest. Velocities are for the γ ray of 89.4 keV. The coupling is eQVzz, for the excited level's tabulated quadrupole moment Q of +231 mb (Stone, IAEA, INDC(NDS)-0833, 2021). A site's number counts its element's sites in the structure's order.", "The hyperfine field rests on the calculated magnetic order, leaves out its orbital and dipolar parts, which can be as large, and isn't given as a value. In our tests on two oxides, with parallel spins, it was 0.9 and 2.9 times the measured one.", "The isomer shift is against Ru metal, from the density at the nucleus by a straight line that is fitted to the measured shifts of 11 sites. Four of those are complex ions, which we calculated in salts of our own choice. We haven't compared this nucleus's calculated couplings with measured ones.", "Spin–orbit coupling is left out, which can move the gradients at and beside Ta. In our tests it moved some heavy elements' by next to nothing, and Bi's in Bi₂Se₃ by over half.", "The gradients are those of the magnetic state, whose order, uneven filling of the orbitals or slight distortion can give a site a gradient or an asymmetry that the structure's symmetry forbids.", "Where the asymmetry is near 1, the signs and Vzz's axis say little.", "The remaining notes are on the crystal's structure and ground state.", "The magnetic orders were compared without spin–orbit coupling, which is strong on Ru, and can change which is lowest."], "caution": "The crystal's structure or ground state is in some doubt; see the notes after the results.", "values": {"sites": {"Ru1": {"isomer_shift_mm_per_s": -0.07, "quadrupole_coupling_mm_per_s": -0.22, "Vzz_1e21_V_per_m2": -2.87, "asymmetry": 0.57, "Vzz_axis": "along a", "contact_hyperfine_field_T": null}, "Ru2": {"isomer_shift_mm_per_s": -0.04, "quadrupole_coupling_mm_per_s": -0.05, "Vzz_1e21_V_per_m2": -0.62, "asymmetry": 0.5, "Vzz_axis": "along c", "contact_hyperfine_field_T": null}, "Ru3": {"isomer_shift_mm_per_s": -0.04, "quadrupole_coupling_mm_per_s": 0.13, "Vzz_1e21_V_per_m2": 1.68, "asymmetry": 0.95, "Vzz_axis": "along c", "contact_hyperfine_field_T": null}}, "mean_isomer_shift_mm_per_s": -0.05}, "structure": {"cell": {"a": 3.143, "b": 4.497, "c": 8.954}, "sites": [["Sc", "1a", 0, 0, 0], ["Ta", "1c", 0, 0, 0.5], ["Ta", "2r", 0, 0.5, 0.2487], ["Ru", "1f", 0.5, 0.5, 0], ["Ru", "1h", 0.5, 0.5, 0.5], ["Ru", "2s", 0.5, 0, 0.257]], "relaxed_in": "r²SCAN", "starting_structure": "a calculated one from the Alexandria database"}, "ground_state": {"method": "r²SCAN", "program": "dft", "energy_above_hull_meV_per_atom": 47, "magnetic_order": "ferromagnetic", "kind_of_order_is_decided_in_this_method": false}, "notes_on_the_results": {"notes": ["At Ru1 the calculation gives a contact hyperfine field of −1.9 T, counted as positive along the crystal's net spin moment.", "At Ru2 the calculation gives a contact hyperfine field of −2.0 T, counted as positive along the crystal's net spin moment.", "At Ru3 the calculation gives a contact hyperfine field of −0.4 T, counted as positive along the crystal's net spin moment.", "By Löwdin's projections, Ru1's d orbitals hold 7.44 electrons, and dxy + dx²−y² − (dxz + dyz)/2 − dz² is +0.02, with z along the axis of Vzz; Ru2's d orbitals hold 7.34 electrons, and dxy + dx²−y² − (dxz + dyz)/2 − dz² is +0.01, with z along the axis of Vzz; Ru3's d orbitals hold 7.38 electrons, and dxy + dx²−y² − (dxz + dyz)/2 − dz² is −0.06, with z along the axis of Vzz. These counts move charge from anions to cations, so they compare only between sites with like neighbours, and to about 0.03 electron. A positive imbalance makes Vzz more positive, but uneven p orbitals, which aren't counted, often outweigh it.", "The remaining notes are on the crystal's structure and ground state.", "The magnetic order is undecided, since the lowest states are too close to rank with confidence. DFT often gives a metal weak moments that the real one lacks, so this one's may not be real."]}, "run_times": {"this_property": ["r²SCAN single point with electric field gradients, 2 runs (8 atoms, spin-polarised): 33 s (1,400 k-points) and 1.9 min (3,136 k-points) on 16 vCPUs (AMD EPYC).", "r²SCAN single point (8 atoms, 704 k-points, spin-polarised): 25 s on 16 vCPUs (AMD EPYC).", "Together these used 46 vCPU-minutes."]}}